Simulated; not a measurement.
{"formula": "Ni2VSe3", "space_group": "P2_1/m", "property": "Bader charges", "method": {"name": "r²SCAN+rVV10, with Bader's analysis of the density", "program": "our DFT code", "known_error": "In our tests on over 100 crystals, our DFT code's and VASP's mean charges of an element differed by 0.01 e in the median, and by about 0.3 e at most, in perchlorates, where our DFT code's match a calculation with all the electrons."}, "notes": ["Sites are numbered by element in the order of the structure's list, and are given only where an element's atoms differ by 0.05 e or more.", "A Bader charge is not an oxidation state: in a salt it's usually smaller, and in an alloy it also counts how the atoms share the space.", "Our own script averages the atoms' charges, and gives any maximum of the density on a bond between two like atoms of a non-metal or metalloid to those atoms.", "Electrons between the atoms, as in an electride, count as an atom's unless the density has a maximum there.", "The remaining notes are on the crystal's structure and ground state.", "Without a U, r²SCAN+rVV10 can turn an insulating sulfide or selenide with moments into a metal, as r²SCAN did GaV₄S₈ in our tests, though most such metals had no gap in HSE06 either.", "r²SCAN+rVV10 can give a metal moments that are too large, or that the real one lacks, and can choose the wrong order."], "structure": {"cell": {"a": 6.826, "b": 3.511, "c": 9.415, "beta": 103.95}, "sites": [["Ni", "2e", 0.0599, 0.25, 0.4304], ["Ni", "2e", 0.5948, 0.25, 0.0866], ["V", "2e", 0.216, 0.25, 0.7056], ["Se", "2e", 0.5667, 0.25, 0.8292], ["Se", "2e", 0.7186, 0.25, 0.4865], ["Se", "2e", 0.9469, 0.25, 0.1742]], "relaxed_in": "r²SCAN+rVV10", "starting_structure": "a calculated one from the Open Quantum Materials Database"}, "values": {"mean_charges_e": {"Ni": 0.17, "V": 1.32, "Se": -0.55}, "charges_of_unlike_sites_e": {"Ni1": 0.11, "Ni2": 0.24, "Se1": -0.48, "Se2": -0.56, "Se3": -0.63}, "mean_basin_volumes_Å3": {"Ni": 11.8, "V": 9.8, "Se": 25.4}}, "ground_state": {"method": "r²SCAN+rVV10", "program": "our DFT code", "energy_above_hull_meV_per_atom": 52, "magnetic_order": "antiferromagnetic"}, "run_times": {"this_property": ["Our DFT code, r²SCAN+rVV10 single point with Bader charges (24 atoms, 200 k-points, spin-polarised): 2.7 min on 16 vCPUs (AMD EPYC)."]}}